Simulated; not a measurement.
{"formula": "Cd3BeS4", "space_group": "I-42m", "property": "piezoelectric response", "method": {"name": "r²SCAN, from the Berry phases and stresses of strained cells, the Born charges and the vibrations at Γ, at 0 K", "program": "dft", "known_error": "In our tests of r²SCAN on three crystals like wurtzite, d₃₃ was 2 to 20% from the measured one, and a soft crystal's coefficients, or those whose electrons' and atoms' parts largely cancel, can be much further off."}, "notes": ["The coefficients are the independent ones of one domain, in Voigt's notation, with x along a and y in the plane of a and b. e is for a held strain, and d for a free crystal.", "The remaining notes are on the crystal's structure and ground state.", "The gap in r²SCAN is typically 20 to 30% too narrow, by our tests."], "caution": "Some of these results are doubtful; see the notes after them.", "structure": {"cell": {"a": 5.634, "c": 11.119}, "sites": [["Cd", "2a", 0, 0, 0], ["Cd", "4d", 0, 0.5, 0.25], ["Be", "2b", 0, 0, 0.5], ["S", "8i", 0.2186, 0.2186, 0.3887]], "relaxed_in": "r²SCAN", "starting_structure": "a calculated one from the Alexandria database"}, "values": {"largest_longitudinal_e_C_per_m2": 0.28, "largest_longitudinal_d_pC_per_N": 4.2, "largest_shear_d_pC_per_N": 7.9, "size_of_hydrostatic_d_pC_per_N": 0.0, "largest_longitudinal_g_mV_m_per_N": 51.0, "largest_thickness_coupling_k2_percent": 0.9, "largest_shear_thickness_coupling_k2_percent": 2.5, "largest_clamped_film_e31f_C_per_m2": 0.27, "largest_harvesting_figure_GPa": 0.9, "e_C_per_m2": {"e14": -0.26, "e36": -0.21}, "d_pC_per_N": {"d14": -7.9, "d36": -6.0}, "elastic_constants_GPa": {"C11": 90.0, "C12": 58.0, "C13": 58.3, "C33": 86.1, "C44": 33.6, "C66": 34.4}}, "ground_state": {"method": "r²SCAN", "program": "dft", "energy_above_hull_meV_per_atom": 32, "magnetic_order": "none"}, "notes_on_the_results": {"notes": ["The longitudinal e is largest in size along (x, y, z) = (0.58, 0.58, 0.58), at −0.28 C/m². Of that, +0.72 comes from the electrons with the atoms held, and −1.00 from the atoms' shifts.", "A plate's most nearly longitudinal thickness vibration has a coupling k² of up to 0.9%, with the plate's normal along (x, y, z) = (0.58, 0.58, 0.58). Along it, the static permittivity with the cell held is 9.1, and the stiffness against stretching is 114 GPa. A shear thickness vibration's k² is up to 2.5%, with the normal along the lattice's [110]. Its motion is along (x, y, z) = (0.00, 0.00, 1.00), with an e of 0.26 C/m² in size and a stiffness at zero field of 33.6 GPa. The static permittivity along that normal is 9.2.", "In a film that its substrate holds in the plane, the transverse coefficient e₃₁,f, which is the charge on its faces for a stretch in the plane, is up to 0.27 C/m² in size, with the film's normal along (x, y, z) = (0.57, 0.57, 0.59). With that normal, e₃₁,f is +0.27 C/m² for a stretch along (x, y, z) = (−0.42, −0.42, 0.81), against +0.24 for one across that. Of the +0.27, −0.64 comes from the electrons with the atoms held, and +0.91 from the atoms' shifts, to which the vibration at 203 cm⁻¹ (61% S and 33% Cd, by kinetic energy) gives +0.57. The harvesting figure e₃₁,f²/ε is up to 0.9 GPa, with the normal along (x, y, z) = (0.57, 0.57, 0.59), where the film's relative permittivity is 9.1.", "In size, the largest longitudinal d is 4.2 pC/N, along (x, y, z) = (0.58, 0.58, 0.58). The largest voltage coefficient g of a plate with electrodes on its faces, which is d over the free crystal's permittivity, both along its normal, is 51.0 mV m/N, along (x, y, z) = (0.58, 0.58, 0.58). The largest shear coefficient of any cut is 7.9 pC/N in size, with the field along a, and the shear in the plane normal to the field. The crystal isn't polar, so an equal pressure on all sides gives no polarisation.", "The electrons' and the atoms' parts largely cancel, so e and the figures that follow from it are rough."]}, "run_times": {"this_property": ["r²SCAN DFPT Γ-point phonons, permittivity and Born charges with their ground state (8 atoms, 5×5×5 k-mesh, further k-points of its own for the field's response): 28 s on 16 vCPUs (AMD EPYC).", "r²SCAN single point with Berry-phase polarisation, 5 runs (8 atoms, 5×5×5 k-mesh): 15 to 29 s each on 4 vCPUs (AMD EPYC), summing to 1.8 min.", "Together these used 14 vCPU-minutes."]}}